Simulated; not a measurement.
{"formula": "Sr2Pt3", "space_group": "Cmce", "property": "optical response and colour of a metal", "method": {"name": "r²SCAN", "program": "dft", "known_error": "In our tests on 21 metals, its reflectance near 633 nm missed the measured one by 4 percentage points in the median, but by 19 to 28 in copper, TiN and AuAl₂, and in an earlier test by 38 in VN."}, "notes": ["The spectrum is that of independent particles, without local fields or spin–orbit coupling. The free electrons' damping isn't calculated, but taken as 0.1 eV. The transitions between bands are smeared by 0.1 eV, and their lifetimes, which would smooth peaks and dips, are left out.", "A reflectance is a flat surface's at normal incidence, and the colour is that of its mirror reflection in daylight. They and ε are means over polarisations. The film is free-standing and has that mean ε, and the sunlight is AM1.5G. The sphere is far smaller than the wavelength, and a value for a range is a mean over photon energy. The dip is the lowest clear local minimum from 390 to 750 nm, and its place is only rough.", "The lowest plasmon is taken as the first energy at which ε₁ rises through zero with an ε₂ under 2, or under 5 if that zero is sharp."], "structure": {"cell": {"a": 5.48, "b": 10.117, "c": 8.363}, "sites": [["Sr", "8f", 0, 0.1566, 0.4067], ["Pt", "4a", 0, 0, 0], ["Pt", "8e", 0.25, 0.4074, 0.25]], "relaxed_in": "r²SCAN", "starting_structure": "a calculated one from the Open Quantum Materials Database"}, "values": {"unscreened_plasma_energy_of_free_electrons_eV": 3.27, "least_unscreened_plasma_energy_over_polarisations_eV": 2.15, "polarisation_of_plasmon_and_onset": "along a", "lowest_plasmon_eV": null, "interband_onset_eV": null, "reflectance_percent": {"450 nm": 44, "550 nm": 45, "633 nm": 43, "650 nm": 43}, "permittivity_at_633_nm": {"ε1": 3.2, "ε2": 12}, "dip_in_reflectance": {"wavelength_nm": 640, "reflectance_percent": 43}, "interband_ε2": {"0.5 eV": 19, "0.75 eV": 20, "1 eV": 22, "1.25 eV": 21, "1.5 eV": 21, "2 eV": 12, "3 eV": 9.9, "5 eV": 5.5}, "colour_CIELAB": {"L*": 73, "a*": -2, "b*": 0, "C*": 2}, "sunlight_absorbed_by_an_opaque_piece_percent": 52, "daylight_through_a_10_nm_film_percent": 33, "width_of_hyperbolic_range_eV": 0.0, "absorption_of_a_small_sphere_in_water_um2_per_um3": {"400 to 700 nm": 15, "700 to 1350 nm": 5.3}, "mean_interband_ε2_from_800_to_2500_nm": 21}, "ground_state": {"method": "r²SCAN", "program": "dft", "energy_above_hull_meV_per_atom": 0, "magnetic_order": "none"}, "notes_on_the_results": {"notes": ["The free electrons' plasma energy is 3.27 eV (4.1 along a, 2.2 along b and 3.3 along c). The plasmon is given for light polarised along a, where the crystal conducts best. That polarisation's ε₁ first rises through zero at 1.21 eV, but with an ε₂ of 24 that is too damped to count as a plasmon. That polarisation has no plasmon up to 24 eV.", "For light polarised along a, the ε₂ of the transitions between bands is already over 1 at 0.3 eV, the lowest energy that is looked at, so no onset is given.", "At 633 nm, by axis, ε is −0.59 + 18i along a, 9.6 + 5.8i along b and 0.54 + 13i along c. Depending on the polarisation, it reflects 53% along a, 31% along b and 46% along c, a contrast of 22 points.", "The absorption of a small sphere of it in water has no strong, clear peak between 0.5 and 5 eV, but rises to 85 μm² per μm³ by 5 eV. The sphere's plasmon needs ε₁ near −3.5 and a small ε₂.", "From 1.41 eV to 5.20 eV, ε₁ is negative for one polarisation and positive for another, and that is the widest of several such stretches. But to count as hyperbolic it has to be larger in size than ε₂ in both, and no such range is 0.05 eV wide. Within that stretch it comes nearest at 3.82 eV, where ε is −3.9 + 7.6i along a, 6.9 + 13i along b and −3.7 + 9.4i along c."]}, "run_times": {"this_property": ["r²SCAN single point with independent-particle optics (10 atoms, 320 k-points, 160-point k-mesh for the optics, 192 bands, k·p interpolation between the k-points): 3.3 min on 4 vCPUs (AMD EPYC)."]}}